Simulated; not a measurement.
{"formula": "Ag2InBS4", "space_group": "I-4", "property": "dielectric response", "method": {"name": "r²SCAN perturbation theory, at 0 K", "program": "dft"}, "notes": ["In our tests on crystals that have gaps under 1.5 eV and no Pb or Bi, the electronic permittivity was up to 40% off.", "The indices and the reflectance, at normal incidence, hold well below the gap and above the vibrations, and the polarisability is by Clausius and Mossotti's relation. A single permittivity is a mean over directions, and the single index and the reflectance follow from the mean electronic permittivity. The principal indices are listed lowest first, and the birefringence is their spread.", "Tensors have x along a and y in the plane of a and b, and a Born tensor is that of the atom at its site's listed position, with a row for each direction of the field. An element's sites are numbered in the structure's order.", "The listed frequencies are harmonic, at Γ and transverse, with each degenerate set given once. Stability away from Γ wasn't calculated.", "The static permittivity is for a cell that keeps its shape, so it leaves out any part from a piezoelectric strain.", "The remaining notes are on the crystal's structure and ground state.", "r²SCAN puts Cu's and Ag's filled d levels too high, so such a compound's gap is typically 0.6 to 1.1 eV too narrow, and can close."], "caution": "Some of these results are doubtful; see the notes after them.", "values": {"static_permittivity": 9.92, "electronic_permittivity": 6.83, "ionic_permittivity": 3.09, "refractive_index": 2.61, "principal_refractive_indices": [2.589, 2.625, 2.625], "birefringence": 0.036, "reflectance_below_the_gap": 0.199, "electronic_polarisability_Å3_per_formula_unit": 25.5, "static_permittivity_tensor": [[10.1, 0, 0], [0, 10.1, 0], [0, 0, 9.64]], "electronic_permittivity_tensor": [[6.89, 0, 0], [0, 6.89, 0], [0, 0, 6.7]], "born_charges_e": [{"site": "Ag1", "mean": 1.02, "tensor": [[1.03, -0.12, 0], [0.12, 1.03, 0], [0, 0, 1.0]]}, {"site": "Ag2", "mean": 1.13, "tensor": [[1.33, -0.02, 0], [0.02, 1.33, 0], [0, 0, 0.75]]}, {"site": "In", "mean": 3.02, "tensor": [[2.92, -0.15, 0], [0.15, 2.92, 0], [0, 0, 3.22]]}, {"site": "B", "mean": 2.0, "tensor": [[2.06, 0.4, 0], [-0.4, 2.06, 0], [0, 0, 1.88]]}, {"site": "S", "mean": -1.8, "tensor": [[-1.72, 0.26, 0.33], [0.32, -1.95, -0.71], [0.3, -0.55, -1.71]]}], "infrared_active_frequencies_cm-1": [28, 58, 71, 95, 170, 193, 242, 303, 349, 350, 573, 595], "permittivity_that_each_adds": [0.01, 0.07, 0.03, 0.09, 1.31, 0.66, 0.22, 0.01, 0.1, 0.04, 0.17, 0.38], "other_optical_frequencies_cm-1": [258, 289, 400], "highest_polar_longitudinal_frequency_cm-1": 621}, "structure": {"cell": {"a": 5.657, "c": 10.108}, "sites": [["Ag", "2a", 0, 0, 0], ["Ag", "2c", 0, 0.5, 0.25], ["In", "2b", 0, 0, 0.5], ["B", "2d", 0, 0.5, 0.75], ["S", "8g", 0.1993, 0.2954, 0.6437]], "relaxed_in": "r²SCAN", "starting_structure": "a calculated one, made by putting other elements into a structure from the Materials Project or the Crystallography Open Database and relaxing it with the learned potential PET-OMat"}, "ground_state": {"method": "r²SCAN", "program": "dft", "energy_above_hull_meV_per_atom": 23, "magnetic_order": "none"}, "notes_on_the_results": {"notes": ["The k-mesh may be coarse for the vibrations. It wasn't refined further, since a small error in their forces would change the static permittivity by under 4%.", "Of the 3.09 that the ions add to the mean permittivity, 1.31 comes from the vibration at 170 cm⁻¹ (kinetic energy 66% S, 16% Ag and 12% In), 0.66 from that at 193 cm⁻¹ (64% S, 22% In and 11% Ag) and 0.38 from that at 595 cm⁻¹ (86% B and 14% S). The polar vibrations' mean frequency, weighted by what each adds and taken over inverse squares, is 188 cm⁻¹. That leaves out those under 71 cm⁻¹, which together add only 0.08.", "The lowest optical vibration's kinetic energy is 78% Ag and 14% S, and the highest one's 86% B and 14% S."], "on_the_method": {"known_error": "In our tests against measurements, in r²SCAN, electronic permittivities over 5, in transition metals' compounds, were typically 16% too high (12 crystals), and static ones under 20 in those compounds were 13% off (10, mostly measured at room temperature)."}}, "run_times": {"this_property": ["r²SCAN DFPT Γ-point phonons, permittivity and Born charges with their ground state (8 atoms, 5×5×5 k-mesh, further k-points of its own for the field's response): 37 s on 16 vCPUs (AMD EPYC)."]}}